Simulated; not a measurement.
{"series": "Ions by the loss of Me from AlMeFₙ, in the gas", "what_changes": "the number of F ligands, n", "about": "These values are gathered from the members' own records, and the series may have further members that aren't given here. A pair of members is compared in the methods that have both. The methods disagree on it if two put it in opposite orders, each by more than any stated margin, and it's otherwise too close to tell if one is within that margin. Signs are counted likewise. A percentage is null where the mean size is within the margin. Agreement between methods doesn't show that they're right.", "quantities": [{"quantity": "the threshold at 0 K of dissociative attachment, with the electron on what is lost, in eV", "methods_and_checks": ["A threshold is the least energy that an electron has to bring for the parts at rest, with no barrier or resonance calculated, and a negative one means that the step gives out energy. Single points in PySCF, in a triple-zeta basis with diffuse functions (quadruple zeta for CCSD(T)), on ωB97X-D3(BJ) structures, with a shared spin–orbit shift and, unless the value is vertical, zero-point energy. A member may never have been made. Each ion has the lowest form that any start reached. Other isomers weren't searched for, and may lie lower. Thresholds of attachment aren't checked against measurements."], "members": [{"member": "e⁻ + AlMe → Al + CH3⁻", "ωB97M-V": 3.07, "PBE0-D3(BJ)": 3.01, "r²SCAN-D4": 2.93, "B2GP-PLYP-D3(BJ)": 3.01, "CCSD(T)": 2.99}, {"member": "e⁻ + AlMeF2 → AlF2 + CH3⁻", "ωB97M-V": 3.68, "PBE0-D3(BJ)": 3.57, "r²SCAN-D4": 3.48, "B2GP-PLYP-D3(BJ)": 3.6, "CCSD(T)": 3.57}], "agreement": {"margin": 0.05, "all methods": {"on_each_member's_sign": {"agree": 2, "disagree": 0}, "on_each_pair's_order": {"agree": 1, "disagree": 0}}, "PBE0-D3(BJ) against ωB97M-V": {"on_each_member's_sign": {"agree": 2, "disagree": 0}, "on_each_pair's_order": {"agree": 1, "disagree": 0}, "mean_difference": -0.085, "mean_absolute_difference_as_percent_of_the_mean_size": 2.5, "mean_absolute_difference_in_changes_between_members_as_percent_of_their_mean_size": 8.2}, "r²SCAN-D4 against ωB97M-V": {"on_each_member's_sign": {"agree": 2, "disagree": 0}, "on_each_pair's_order": {"agree": 1, "disagree": 0}, "mean_difference": -0.17, "mean_absolute_difference_as_percent_of_the_mean_size": 5.0, "mean_absolute_difference_in_changes_between_members_as_percent_of_their_mean_size": 9.8}, "B2GP-PLYP-D3(BJ) against ωB97M-V": {"on_each_member's_sign": {"agree": 2, "disagree": 0}, "on_each_pair's_order": {"agree": 1, "disagree": 0}, "mean_difference": -0.07, "mean_absolute_difference_as_percent_of_the_mean_size": 2.1, "mean_absolute_difference_in_changes_between_members_as_percent_of_their_mean_size": 3.3}, "CCSD(T) against ωB97M-V": {"on_each_member's_sign": {"agree": 2, "disagree": 0}, "on_each_pair's_order": {"agree": 1, "disagree": 0}, "mean_difference": -0.095, "mean_absolute_difference_as_percent_of_the_mean_size": 2.8, "mean_absolute_difference_in_changes_between_members_as_percent_of_their_mean_size": 4.9}}}, {"quantity": "the threshold at 0 K of dissociative ionisation, in eV", "methods_and_checks": ["A threshold is the least energy that an electron has to bring for the parts at rest, with no barrier or resonance calculated, and a negative one means that the step gives out energy. Single points in PySCF, in a triple-zeta basis with diffuse functions (quadruple zeta for CCSD(T)), on ωB97X-D3(BJ) structures, with a shared spin–orbit shift and, unless the value is vertical, zero-point energy. A member may never have been made. Each ion has the lowest form that any start reached. Other isomers weren't searched for, and may lie lower. The check that follows covers only the members that are marked as within it. On 16 measured thresholds of dissociative ionisation (of halomethanes, three hydrides and three carbonyls), ωB97M-V is off by a mean of 0.25 eV (2.1%), which passes the limit of 3% that was set beforehand, as do its trends."], "members": [{"member": "e⁻ + AlMe → Al⁺ + CH3 + 2 e⁻", "ωB97M-V": 8.78, "PBE0-D3(BJ)": 9.02, "r²SCAN-D4": 8.96, "B2GP-PLYP-D3(BJ)": 8.85, "CCSD(T)": 9.01}, {"member": "e⁻ + AlMeF2 → AlF2⁺ + CH3 + 2 e⁻", "ωB97M-V": 12.3, "PBE0-D3(BJ)": 12.29, "r²SCAN-D4": 12.15, "B2GP-PLYP-D3(BJ)": 12.22, "CCSD(T)": 12.26}], "agreement": {"margin": 0.05, "all methods": {"on_each_member's_sign": {"agree": 2, "disagree": 0}, "on_each_pair's_order": {"agree": 1, "disagree": 0}}, "PBE0-D3(BJ) against ωB97M-V": {"on_each_member's_sign": {"agree": 2, "disagree": 0}, "on_each_pair's_order": {"agree": 1, "disagree": 0}, "mean_difference": 0.115, "mean_absolute_difference_as_percent_of_the_mean_size": 1.2, "mean_absolute_difference_in_changes_between_members_as_percent_of_their_mean_size": 7.1}, "r²SCAN-D4 against ωB97M-V": {"on_each_member's_sign": {"agree": 2, "disagree": 0}, "on_each_pair's_order": {"agree": 1, "disagree": 0}, "mean_difference": 0.015, "mean_absolute_difference_as_percent_of_the_mean_size": 1.6, "mean_absolute_difference_in_changes_between_members_as_percent_of_their_mean_size": 9.4}, "B2GP-PLYP-D3(BJ) against ωB97M-V": {"on_each_member's_sign": {"agree": 2, "disagree": 0}, "on_each_pair's_order": {"agree": 1, "disagree": 0}, "mean_difference": -0.005, "mean_absolute_difference_as_percent_of_the_mean_size": 0.7, "mean_absolute_difference_in_changes_between_members_as_percent_of_their_mean_size": 4.3}, "CCSD(T) against ωB97M-V": {"on_each_member's_sign": {"agree": 2, "disagree": 0}, "on_each_pair's_order": {"agree": 1, "disagree": 0}, "mean_difference": 0.095, "mean_absolute_difference_as_percent_of_the_mean_size": 1.3, "mean_absolute_difference_in_changes_between_members_as_percent_of_their_mean_size": 7.7}}}, {"quantity": "the threshold at 0 K of dissociative attachment, with the electron on what remains, in eV", "methods_and_checks": ["A threshold is the least energy that an electron has to bring for the parts at rest, with no barrier or resonance calculated, and a negative one means that the step gives out energy. Single points in PySCF, in a triple-zeta basis with diffuse functions (quadruple zeta for CCSD(T)), on ωB97X-D3(BJ) structures, with a shared spin–orbit shift and, unless the value is vertical, zero-point energy. A member may never have been made. Each ion has the lowest form that any start reached. Other isomers weren't searched for, and may lie lower. Thresholds of attachment aren't checked against measurements."], "members": [{"member": "e⁻ + AlMe → Al⁻ + CH3", "ωB97M-V": 2.8, "PBE0-D3(BJ)": 2.43, "r²SCAN-D4": 2.22, "B2GP-PLYP-D3(BJ)": 2.66, "CCSD(T)": 2.61}, {"member": "e⁻ + AlMeF2 → AlF2⁻ + CH3", "ωB97M-V": 1.65, "PBE0-D3(BJ)": 1.6, "r²SCAN-D4": 1.57, "B2GP-PLYP-D3(BJ)": 1.67, "CCSD(T)": 1.63}], "agreement": {"margin": 0.05, "all methods": {"on_each_member's_sign": {"agree": 2, "disagree": 0}, "on_each_pair's_order": {"agree": 1, "disagree": 0}}, "PBE0-D3(BJ) against ωB97M-V": {"on_each_member's_sign": {"agree": 2, "disagree": 0}, "on_each_pair's_order": {"agree": 1, "disagree": 0}, "mean_difference": -0.21, "mean_absolute_difference_as_percent_of_the_mean_size": 9.4, "mean_absolute_difference_in_changes_between_members_as_percent_of_their_mean_size": 27.8}, "r²SCAN-D4 against ωB97M-V": {"on_each_member's_sign": {"agree": 2, "disagree": 0}, "on_each_pair's_order": {"agree": 1, "disagree": 0}, "mean_difference": -0.33, "mean_absolute_difference_as_percent_of_the_mean_size": 14.8, "mean_absolute_difference_in_changes_between_members_as_percent_of_their_mean_size": 43.5}, "B2GP-PLYP-D3(BJ) against ωB97M-V": {"on_each_member's_sign": {"agree": 2, "disagree": 0}, "on_each_pair's_order": {"agree": 1, "disagree": 0}, "mean_difference": -0.06, "mean_absolute_difference_as_percent_of_the_mean_size": 3.6, "mean_absolute_difference_in_changes_between_members_as_percent_of_their_mean_size": 13.9}, "CCSD(T) against ωB97M-V": {"on_each_member's_sign": {"agree": 2, "disagree": 0}, "on_each_pair's_order": {"agree": 1, "disagree": 0}, "mean_difference": -0.105, "mean_absolute_difference_as_percent_of_the_mean_size": 4.7, "mean_absolute_difference_in_changes_between_members_as_percent_of_their_mean_size": 14.8}}}]}